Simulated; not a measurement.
{"formula": "Nb3Pt", "space_group": "Pm-3n", "property": "Raman spectrum", "method": {"name": "harmonic modes at Γ, from force constants by perturbation theory in r²SCAN", "program": "The DFT code, with our own scripts for the modes and their symmetries", "known_error": "In our tests on 8 metals, half of 23 measured Raman lines were met within 2.1%, but three were 13 to 15% off."}, "notes": ["The lines' areas aren't calculated.", "The k-points can move a metal's low modes far: in our tests a denser mesh raised one by half in one metal, and made a large imaginary one real in another.", "The values leave out spin–orbit coupling."], "caution": "Some of these results are doubtful; see the notes after them.", "structure": {"cell": {"a": 5.171}, "sites": [["Nb", "6c", 0.25, 0, 0.5], ["Pt", "2a", 0, 0, 0]], "relaxed_in": "r²SCAN", "starting_structure": "a measured one from the Crystallography Open Database"}, "values": {"lines_allowed_by_symmetry": 2, "strongest_line_cm-1": null, "strongest_line_percent_of_area": null, "strongest_line_efficiency_1e-9_per_cm_per_sr": null, "total_efficiency_1e-9_per_cm_per_sr": null, "lines": [{"frequency_cm-1": 157, "symmetry": "T2g", "kinetic_energy_and_motion": "Nb 100%"}, {"frequency_cm-1": 257, "symmetry": "Eg", "kinetic_energy_and_motion": "Nb 100%"}], "optical_modes_by_where_symmetry_allows_them": {"Raman": "Eg + T2g", "infrared": "2T1u", "neither Raman nor infrared": "A2g + T1g + 2T2u"}}, "ground_state": {"method": "r²SCAN", "program": "dft", "energy_above_hull_meV_per_atom": 0, "magnetic_order": "none"}, "notes_on_the_results": {"notes": ["In r²SCAN the crystal has no gap, so any laser would be in resonance.", "A separate calculation of its harmonic spectrum, by frozen waves, found no imaginary mode at its own wavevectors."]}, "run_times": {"this_property": ["r²SCAN DFPT Γ-point phonons with their ground state (8 atoms, 686 k-points): 3.4 min on 16 vCPUs (Intel Xeon)."]}}